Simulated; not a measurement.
{"formula": "Pd2ZnAl", "space_group": "Fm-3m", "property": "plasma frequency and Fermi velocity", "method": {"name": "r²SCAN", "program": "The DFT code and BoltzTraP2 26.3.1", "known_error": "In our tests on 28 metals, its plasma frequencies missed the measured ones by 13% in the median and were mostly too high, most of all in the magnets Fe and FeSn, at 1.7 and 2.6 times the measured."}, "notes": ["BoltzTraP2 interpolated the bands from 120 irreducible k-points. The sums over the Fermi surface are at 300 K, without spin–orbit coupling. The plasma frequency is Drude's, unscreened. All electrons are taken to have one mean free path λ, which isn't calculated. Correlations that make electrons heavier are left out."], "structure": {"cell": {"a": 6.079}, "sites": [["Pd", "8c", 0.25, 0.25, 0.25], ["Zn", "4a", 0, 0, 0], ["Al", "4b", 0.5, 0.5, 0.5]], "relaxed_in": "r²SCAN", "starting_structure": "a calculated one from the Alexandria database"}, "values": {"plasma_frequency_eV": 8.3, "rms_fermi_velocity_1e5_m_per_s": 10.4, "resistivity_times_mean_free_path_1e-16_ohm_m2": 7.55}, "ground_state": {"method": "r²SCAN", "program": "dft", "energy_above_hull_meV_per_atom": 12, "magnetic_order": "none"}, "notes_on_the_results": {"notes": ["On their own k-mesh, these sums have 0.34 states per eV and atom at the Fermi level."]}, "run_times": {"this_property": ["r²SCAN single point with band energies, 3 runs (4 atoms, 9×9×9 k-mesh): from 6 s (bands at 56 k-points) to 8 s (bands at 320 k-points) on 4 vCPUs (AMD EPYC), summing to 22 s.", "BoltzTraP2, band interpolation and Boltzmann transport, 2 runs (4 atoms, 3 bands): 5 s (56 irreducible k-points) and 6 s (120 irreducible k-points) on 4 vCPUs (AMD EPYC).", "Together these used 2.2 vCPU-minutes."]}}